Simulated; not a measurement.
{"material": "amorphous SiO₂/largely crystalline HfO₂ with an oxide layer of 50% Eu and 50% Zr", "family": "dipole layers between amorphous silica and largely crystalline hafnia", "design": {"dopant": "Zr", "codopant": "Eu", "share": 50}, "added_cations_1e14_per_cm2": {"Eu": 3.63, "Zr": 3.63}, "method": "Learned potentials made this structure. NEP89 quenched the two films, and PET-MAD relaxed them, and then, with every mass set to 25 u, melted the middle of the stack at 5000 K, held it at 3200 K for 4.5 ps, cooled it to 1400 K in 9 ps and then to 100 K, and relaxed it. r²SCAN in VASP at 420 eV (PAW, Γ point, dipole correction) then relaxed it for up to 12 steps, towards 0.12 eV/Å. Atoms tagged 0 stayed where the potentials put them, and those tagged 2 moved as one body. A threshold shift is the vacuum step of a blank, which is the same stack with a layer of HfO₂, less this stack's. The learned potential is poor for open 4f shells, so it melted Y in place of Eu, and only the DFT relaxation tells the two apart. There Eu is trivalent, with its 4f electrons held in the core, so their levels are left out of the gap. Our DFT code has no PAW file of Eu, Gd or Yb with 4f in the core, so VASP calculated these cells. The undoped ones are our DFT code's.", "check_against_measurements": "This method missed its check: for six elements, differences between mean shifts were 0.32 V off, where 0.25 was allowed and predicting no change gives 0.44. That supports a large change's direction, and not its size. The other quantities are unchecked. No measured shift was compared for Eu. No measured shift was compared for Zr.", "limits": "There is no silicon channel, gate metal or fixed charge, and the layer was put at the interface by hand. The potentials have no explicit long-range electrostatics. PET-MAD's energies favour large dipoles more than r²SCAN's do, so it probably exaggerates differences between layers. The slab's free faces can set its gap. The melt's height is fixed by an assumed volume for each oxide, which the added thickness mostly repeats.", "note": "This is one small glass. Its step scatters from glass to glass by 0.6 to 1.2 V, depending on the layer, so only the mean of many is a prediction. A state's shares are of its weight inside VASP's PAW spheres, and another division would give other shares.", "zero_of_the_shifts": "The blank only adds HfO₂ to HfO₂, which should shift nothing, yet its vacuum step lies 0.26 ± 0.05 V from that of the stack with no layer, for an unknown cause. So the zero of these shifts is unsure by about that much, and those from the blank were mostly more negative than the measured ones.", "threshold_shift_of_all_cells_V": {"mean": -0.274, "standard_error": 0.07, "cells": 127, "mean_from_the_stack_with_no_layer": -0.013}, "r2SCAN": {"vacuum_step_hafnia_less_silica_eV": -1.495, "slab_gap_eV": 3.819, "highest_filled_state_shares": {"Si": 0.0, "O": 0.93, "Hf": 0.06, "Eu": 0.0, "Zr": 0.01}, "lowest_empty_state_shares": {"Si": 0.0, "O": 0.16, "Hf": 0.64, "Eu": 0.0, "Zr": 0.19}, "threshold_shift_V": -0.527, "largest_force_left_eV_per_angstrom": 0.123, "dopants": {"Eu": {"effective_coordination_number": 5.25, "oxygen_bond_angstrom": 2.317, "share_of_its_oxygens_on_Si": 0.6, "share_of_its_oxygens_on_Hf": 0.6}, "Zr": {"effective_coordination_number": 4.23, "oxygen_bond_angstrom": 2.019, "share_of_its_oxygens_on_Si": 0.35, "share_of_its_oxygens_on_Hf": 0.65}}, "Si_O_Si_bridges": 39, "oxygens_on_one_Si": 18, "O_O_bonds": 0}, "structure_from_the_learned_potentials": {"cell_angstrom": [10.5, 10.5, 29.0], "elements": "Si O Si O Si O Si Si O O O Si O Si O O O Si O O O O Si O Si O O O O Si O O O O O O Si Si Si Si Si O O O O O Si O O O O O O O O O Si O O O Si Si O O O Si O Si O O Si Si O O Hf Hf O O Hf O Hf O O O O Hf Hf O Hf O Hf O O Hf O O O O O Hf O Hf O O O O Hf O O O O Hf O O Hf O O Hf Hf O O Hf O Hf Hf O Hf O O O Hf O O O Hf O O O O O O Hf Hf O Eu Zr O O O Eu O Zr Eu O O O O O Zr O O O Zr Eu O O", "tags": "0101000011111101111111011001100100101110100001111000001000010100110100101212211221211221122211122111212111112212111122111222121212212212221212221111111111111111111111", "positions_angstrom": [[3.743, 9.258, 7.155], [4.875, 3.745, 10.752], [0.996, 9.025, 6.314], [2.164, 0.125, 12.41], [5.669, 6.847, 7.322], [3.729, 0.395, 7.369], [1.188, 6.043, 5.994], [9.689, 3.949, 5.763], [1.784, 5.627, 19.482], [7.18, 5.036, 10.293], [9.491, 3.598, 12.567], [8.733, 1.053, 9.196], [1.585, 7.639, 10.385], [1.398, 3.821, 10.475], [6.398, 7.084, 8.747], [4.169, 7.724, 15.189], [3.617, 1.46, 10.598], [2.486, 3.52, 14.729], [0.088, 4.411, 9.758], [8.602, 10.171, 9.961], [5.814, 5.078, 12.674], [1.903, 5.03, 11.405], [3.985, 4.706, 6.116], [8.297, 8.884, 12.932], [2.071, 0.528, 13.983], [5.349, 4.508, 5.19], [6.988, 3.467, 7.024], [8.874, 2.242, 10.311], [2.921, 10.004, 14.917], [10.188, 5.199, 8.429], [9.614, 4.097, 7.39], [1.635, 10.309, 9.952], [8.946, 6.193, 8.713], [3.477, 3.138, 6.354], [2.582, 3.586, 9.391], [4.702, 2.614, 8.436], [6.261, 4.283, 11.374], [7.575, 7.427, 12.604], [3.954, 2.848, 9.806], [4.295, 1.884, 7.052], [8.619, 2.458, 11.9], [2.595, 9.152, 6.006], [4.532, 5.652, 7.366], [8.241, 4.316, 5.058], [0.747, 9.041, 7.925], [1.217, 2.304, 11.11], [1.789, 6.652, 11.753], [7.587, 7.539, 10.924], [2.429, 3.121, 16.261], [8.18, 1.117, 6.02], [0.695, 7.567, 5.647], [9.844, 1.242, 8.029], [0.072, 10.287, 5.826], [0.232, 5.026, 5.177], [6.062, 7.748, 13.176], [2.716, 5.594, 5.591], [6.854, 4.629, 5.872], [5.634, 1.477, 6.239], [7.288, 1.22, 8.43], [8.581, 0.999, 12.628], [9.772, 1.103, 6.378], [2.124, 0.922, 11.012], [5.046, 8.304, 6.819], [3.22, 8.6, 8.548], [6.988, 2.919, 11.97], [7.604, 6.472, 9.647], [6.85, 6.189, 6.382], [1.746, 8.836, 9.251], [0.929, 5.877, 7.606], [10.278, 2.436, 5.579], [5.7, 6.901, 16.885], [7.044, 1.832, 6.934], [5.25, 10.313, 18.559], [3.079, 3.122, 21.93], [6.761, 10.26, 19.748], [1.83, 6.614, 23.516], [5.933, 4.868, 23.94], [7.671, 0.254, 15.33], [3.493, 10.057, 19.654], [0.684, 4.865, 23.942], [1.831, 3.116, 23.516], [2.939, 10.043, 17.638], [8.328, 3.116, 21.93], [7.032, 1.809, 19.857], [1.202, 4.279, 14.21], [9.742, 8.364, 22.412], [7.08, 3.117, 23.516], [1.38, 7.248, 16.994], [5.367, 3.11, 19.669], [0.686, 8.365, 23.936], [4.493, 8.368, 22.412], [5.607, 10.118, 22.126], [9.562, 1.238, 20.323], [7.515, 4.634, 16.343], [5.196, 1.088, 15.698], [0.686, 1.367, 23.939], [8.327, 6.619, 21.929], [0.196, 3.092, 18.968], [6.479, 8.296, 16.511], [3.557, 6.698, 19.717], [3.126, 4.87, 23.888], [7.885, 6.311, 19.732], [0.356, 6.613, 22.126], [3.867, 4.304, 14.291], [10.349, 9.29, 18.067], [2.16, 8.312, 19.517], [0.197, 10.209, 19.785], [5.529, 2.71, 17.73], [0.358, 3.117, 22.126], [3.077, 10.116, 21.928], [4.561, 8.377, 20.345], [9.743, 4.864, 22.413], [3.315, 3.03, 18.923], [7.035, 4.426, 19.824], [9.216, 10.163, 14.27], [4.268, 7.098, 17.737], [8.377, 1.37, 23.888], [1.829, 10.115, 23.513], [4.597, 6.224, 13.791], [7.858, 0.068, 18.022], [9.095, 5.199, 15.471], [9.743, 1.367, 22.412], [5.935, 1.366, 23.941], [7.079, 6.617, 23.515], [8.713, 3.094, 19.632], [3.128, 8.367, 23.886], [0.542, 7.19, 18.82], [3.127, 1.368, 23.881], [1.841, 0.756, 19.767], [8.374, 4.868, 23.884], [4.493, 4.868, 22.413], [9.47, 5.009, 20.276], [8.378, 8.367, 23.888], [8.327, 10.118, 21.93], [6.956, 1.564, 16.779], [5.607, 3.117, 22.127], [3.078, 6.617, 21.929], [5.936, 8.369, 23.939], [4.452, 4.963, 20.293], [0.354, 10.116, 22.126], [10.099, 8.31, 20.375], [4.495, 1.367, 22.41], [7.081, 10.117, 23.517], [5.606, 6.619, 22.125], [5.494, 9.574, 14.7], [1.76, 3.528, 19.903], [7.398, 8.331, 19.489], [8.178, 3.117, 17.6], [2.826, 2.021, 13.98], [5.372, 2.404, 13.821], [9.372, 8.68, 15.553], [8.496, 8.697, 17.31], [7.161, 10.106, 11.5], [4.532, 1.294, 20.395], [0.5, 6.749, 12.714], [6.932, 3.056, 15.263], [0.518, 0.52, 14.422], [3.19, 6.905, 12.549], [2.778, 8.457, 16.472], [8.287, 6.134, 13.078], [5.838, 5.82, 15.627], [9.147, 6.813, 18.178], [10.011, 5.211, 13.668], [3.595, 1.667, 17.169], [5.677, 0.39, 12.97], [6.717, 6.031, 17.874]]}, "structure_after_r2SCAN": {"cell_angstrom": [10.5, 10.5, 29.0], "elements": "Si O Si O Si O Si Si O O O Si O Si O O O Si O O O O Si O Si O O O O Si O O O O O O Si Si Si Si Si O O O O O Si O O O O O O O O O Si O O O Si Si O O O Si O Si O O Si Si O O Hf Hf O O Hf O Hf O O O O Hf Hf O Hf O Hf O O Hf O O O O O Hf O Hf O O O O Hf O O O O Hf O O Hf O O Hf Hf O O Hf O Hf Hf O Hf O O O Hf O O O Hf O O O O O O Hf Hf O Eu Zr O O O Eu O Zr Eu O O O O O Zr O O O Zr Eu O O", "tags": "0101000011111101111111011001100100101110100001111000001000010100110100101212211221211221122211122111212111112212111122111222121212212212221212221111111111111111111111", "positions_angstrom": [[3.743, 9.258, 7.155], [4.957, 3.705, 10.777], [0.996, 9.025, 6.314], [2.208, 0.218, 12.429], [5.669, 6.847, 7.322], [3.729, 0.395, 7.369], [1.188, 6.043, 5.994], [9.689, 3.949, 5.763], [2.005, 5.927, 19.511], [7.194, 5.096, 10.302], [9.606, 3.686, 12.506], [8.746, 1.091, 9.195], [1.599, 7.647, 10.364], [1.418, 3.866, 10.5], [6.398, 7.084, 8.747], [4.204, 7.87, 15.096], [3.629, 1.468, 10.561], [2.534, 3.665, 14.729], [0.119, 4.43, 9.749], [8.663, 10.218, 9.974], [5.826, 5.072, 12.707], [1.86, 5.082, 11.448], [3.985, 4.706, 6.116], [8.318, 8.983, 12.938], [2.132, 0.706, 13.981], [5.349, 4.508, 5.19], [6.988, 3.467, 7.024], [8.891, 2.315, 10.262], [2.99, 10.218, 14.939], [10.188, 5.199, 8.429], [9.614, 4.097, 7.39], [1.646, 10.313, 9.965], [8.946, 6.193, 8.713], [3.477, 3.138, 6.354], [2.643, 3.676, 9.45], [4.702, 2.614, 8.436], [6.313, 4.328, 11.387], [7.639, 7.515, 12.577], [3.989, 2.872, 9.82], [4.295, 1.884, 7.052], [8.712, 2.544, 11.863], [2.595, 9.152, 6.006], [4.532, 5.652, 7.366], [8.241, 4.316, 5.058], [0.747, 9.041, 7.925], [1.235, 2.332, 11.085], [1.841, 6.715, 11.749], [7.652, 7.602, 10.891], [2.42, 3.229, 16.245], [8.18, 1.117, 6.02], [0.695, 7.567, 5.647], [9.844, 1.242, 8.029], [0.072, 10.287, 5.826], [0.232, 5.026, 5.177], [6.103, 7.812, 13.087], [2.716, 5.594, 5.591], [6.854, 4.629, 5.872], [5.634, 1.477, 6.239], [7.288, 1.22, 8.43], [8.681, 1.079, 12.574], [9.772, 1.103, 6.378], [2.139, 0.949, 11.0], [5.046, 8.304, 6.819], [3.22, 8.6, 8.548], [7.102, 3.009, 11.979], [7.626, 6.514, 9.642], [6.85, 6.189, 6.382], [1.746, 8.849, 9.25], [0.929, 5.877, 7.606], [10.278, 2.436, 5.579], [5.911, 7.104, 16.863], [7.044, 1.832, 6.934], [5.673, 10.635, 18.712], [3.334, 3.468, 21.817], [7.297, 10.592, 19.75], [2.086, 6.96, 23.404], [6.189, 5.214, 23.827], [7.86, 0.45, 15.333], [3.876, 10.348, 19.592], [0.939, 5.211, 23.83], [2.086, 3.462, 23.404], [3.46, 10.123, 17.579], [8.584, 3.462, 21.818], [7.29, 2.15, 19.816], [1.264, 4.418, 14.179], [9.998, 8.71, 22.299], [7.336, 3.463, 23.404], [1.561, 7.398, 17.066], [5.623, 3.462, 19.594], [0.942, 8.711, 23.824], [4.748, 8.714, 22.299], [5.863, 10.464, 22.014], [9.851, 1.492, 20.198], [7.676, 4.838, 16.304], [5.376, 1.31, 15.748], [0.941, 1.713, 23.826], [8.583, 6.965, 21.817], [0.435, 3.426, 18.932], [6.663, 8.505, 16.471], [3.756, 7.003, 19.644], [3.382, 5.216, 23.776], [8.109, 6.62, 19.663], [0.612, 6.959, 22.014], [3.912, 4.494, 14.373], [10.623, 9.584, 17.949], [2.338, 8.631, 19.48], [0.563, 10.497, 19.623], [5.767, 3.0, 17.678], [0.614, 3.463, 22.013], [3.332, 10.462, 21.816], [4.768, 8.631, 20.271], [9.999, 5.21, 22.3], [3.583, 3.524, 18.826], [7.298, 4.734, 19.768], [9.307, 10.321, 14.193], [4.476, 7.3, 17.686], [8.633, 1.716, 23.775], [2.085, 10.461, 23.401], [4.67, 6.362, 13.78], [8.2, 0.368, 17.969], [9.254, 5.406, 15.452], [9.999, 1.713, 22.3], [6.19, 1.712, 23.829], [7.334, 6.963, 23.402], [8.963, 3.407, 19.544], [3.383, 8.713, 23.774], [0.736, 7.427, 18.864], [3.382, 1.714, 23.769], [2.204, 1.064, 19.406], [8.63, 5.214, 23.772], [4.748, 5.214, 22.3], [9.736, 5.386, 20.169], [8.634, 8.713, 23.776], [8.582, 10.464, 21.818], [7.154, 1.798, 16.764], [5.862, 3.463, 22.015], [3.333, 6.963, 21.817], [6.191, 8.715, 23.826], [4.734, 5.334, 20.217], [0.61, 10.462, 22.014], [10.294, 8.684, 20.282], [4.75, 1.713, 22.298], [7.336, 10.463, 23.405], [5.862, 6.965, 22.012], [5.572, 9.772, 14.742], [2.018, 3.862, 19.853], [7.625, 8.607, 19.452], [8.393, 3.375, 17.561], [2.892, 2.195, 13.937], [5.481, 2.645, 13.831], [9.548, 8.838, 15.461], [8.739, 8.969, 17.223], [7.106, 10.175, 11.456], [4.683, 1.719, 20.298], [0.582, 6.896, 12.742], [7.139, 3.247, 15.244], [0.574, 0.714, 14.403], [3.281, 6.941, 12.477], [2.902, 8.63, 16.437], [8.323, 6.201, 13.044], [5.984, 6.027, 15.594], [9.363, 7.15, 18.131], [10.09, 5.33, 13.621], [3.712, 1.918, 17.259], [5.736, 0.571, 12.981], [6.96, 6.261, 17.818]]}, "run_times": ["melt and quench of 2 cells with the learned potential PET-MAD, 64 runs (166 atoms): 3,130 to 5,239 s each on 4 vCPUs (AMD EPYC, Intel Xeon).", "r²SCAN relaxation in VASP, 128 runs (166 atoms): 823 to 12,157 s each on 16 vCPUs (AMD EPYC, Intel Xeon).", "HSE06 single point in VASP, 4 runs (166 atoms): 1,653 to 2,322 s each on 16 vCPUs (AMD EPYC, Intel Xeon)."]}